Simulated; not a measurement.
{"formula": "C10H7F3N2O2", "space_group": "P2_1", "property": "relaxed structure and formation energy", "method": {"name": "r²SCAN+rVV10", "program": "dft", "known_error": "On molecular and organic crystals with hydrogen in our tests, none with a Hubbard U, it put 14 formation energies 0.1 eV per atom below their measured enthalpies, and made volumes 5% too small, on average. Its competing phases and elements may have used any of our builds. Put on one zero, their energies agreed within 0.13 meV per atom in nine of ten, but about one magnetic run in fifty ended in another state."}, "notes": ["The hull is built from a list of measured and predicted phases of these elements, in the same method. Most of those were relaxed by a learned potential and then loosely by DFT, which in a few left the potential's cell as it was.", "The formation energy leaves out zero-point energy, which matters with so much hydrogen.", "The cohesive energy is relative to free atoms, and not to free molecules.", "An organic compound can lie far above the hull and still keep, since its bonds change only over high barriers.", "The groups are judged by their atoms' distances, and leave out bonds to metals.", "A label such as C1 counts that element's sites, in the structure's order.", "The formation energy is relative to graphite, H₂ molecules, O₂ molecules, N₂ molecules and F₂ molecules.", "Our list of phases has no other structure of this formula, so none was compared.", "In a crystal of molecules, the gap in r²SCAN+rVV10 was typically 35 to 45% narrower than by G₀W₀ in our tests."], "values": {"formation_energy_eV_per_atom": -0.302, "energy_above_hull_meV_per_atom": 446, "cohesive_energy_eV_per_atom": 4.94, "band_gap_eV": 2.91, "gap_is_direct": true, "least_direct_gap_eV": 2.91, "density_g_per_cm3": 1.58, "volume_Å3_per_atom": 10.66, "magnetic_order": "none", "covalent_groups_of_non_metals_per_formula_unit": {"C10H7F3N2O2": 1}, "dimensions_of_bonding": 0, "is_polar": true, "nearest_neighbours_Å": {"C–H": 1.08, "C–N": 1.15, "O–N": 1.22, "C–F": 1.33, "C–C": 1.39}, "neighbours": {"C1": "3 F (2 at 1.33 and 1 at 1.34 Å) and 1 C at 1.56 Å", "C2, C3, C6, C8 and C9": "1 H at 1.08 Å and 2 C at 1.39 Å (C–C–C 120°)", "C4": "4 C at 1.46 to 1.56 Å", "C5": "3 C (2 at 1.39 and 1 at 1.53 Å)", "C7": "1 N at 1.15 Å and 1 C at 1.46 Å (N–C–C 178°)", "C10": "2 H at 1.09 Å (111° apart), 1 N at 1.50 Å and 1 C at 1.54 Å (N–C–C 111°)", "H1, H2, H3, H4, H5, H6 and H7": "1 C at 1.08 to 1.09 Å", "O1 and O2": "1 N at 1.22 Å", "N1": "1 C at 1.15 Å", "N2": "2 O at 1.22 Å (125° apart) and 1 C at 1.50 Å", "F1, F2 and F3": "1 C at 1.33 to 1.34 Å"}, "lowest_mixture_of_other_formulas": [{"formula": "NH4HF2", "space_group": "Pmna", "share_of_atoms": 0.389, "formation_energy_eV_per_atom": -1.183, "structure_is_from": "the Materials Project"}, {"formula": "C", "share_of_atoms": 0.375}, {"formula": "CO2", "space_group": "Pa-3", "share_of_atoms": 0.125, "formation_energy_eV_per_atom": -1.384, "structure_is_from": "the Materials Project"}, {"formula": "NH4(HF)3F", "space_group": "R3c", "share_of_atoms": 0.083, "formation_energy_eV_per_atom": -1.365, "structure_is_from": "the Materials Project"}, {"formula": "N2", "space_group": "P4_2/mnm", "share_of_atoms": 0.028, "formation_energy_eV_per_atom": -0.047, "structure_is_from": "the Materials Project"}], "energy_above_that_mixture_meV_per_atom": 446}, "measured": ["Measured at an unlisted temperature: a = 8.085 Å, b = 6.710 Å, c = 10.341 Å and β = 93.42° (Jakhar et al., RSC Adv., 2016; COD 7224641). The relaxed volume is 8.6% smaller. In the measured cell, the relaxed fractional coordinates put every atom but H within 0.28 Å of its measured place, and every H within 0.41 Å. A measured place of H is often rough, above all where it was found with X-rays, which hardly see H and put it too near the atom that it is bonded to. One C atom's nearest N in the measured crystal lies at 1.12 Å, and in the relaxed one those two lie 1.15 Å apart. Either the calculation or the measurement may be at fault, since published coordinates are often much less sure than the cell.", "Measured: volume 11.67 Å³/atom (293 K, diffraction)."], "structure": {"cell": {"a": 7.837, "b": 6.558, "c": 9.986, "beta": 94.39}, "sites": [["C", "2a", 0.0627, 0, 0.3384], ["C", "2a", 0.2275, 0.8293, 0.0632], ["C", "2a", 0.2406, 0.8631, 0.9272], ["C", "2a", 0.2482, 0.947, 0.3052], ["C", "2a", 0.2659, 0.9852, 0.1556], ["C", "2a", 0.2914, 0.0528, 0.8824], ["C", "2a", 0.2738, 0.7306, 0.3355], ["C", "2a", 0.3153, 0.1762, 0.1107], ["C", "2a", 0.3279, 0.209, 0.9742], ["C", "2a", 0.3673, 0.0785, 0.3998], ["H", "2a", 0.2125, 0.741, 0.8562], ["H", "2a", 0.1878, 0.6807, 0.097], ["H", "2a", 0.3026, 0.0788, 0.7764], ["H", "2a", 0.3437, 0.3002, 0.1806], ["H", "2a", 0.3677, 0.3573, 0.9399], ["H", "2a", 0.3306, 0.2383, 0.395], ["H", "2a", 0.3708, 0.0227, 0.5029], ["O", "2a", 0.3706, 0.7237, 0.6403], ["O", "2a", 0.3963, 0.3965, 0.661], ["N", "2a", 0.291, 0.5592, 0.3573], ["N", "2a", 0.452, 0.5654, 0.6379], ["F", "2a", 0.0501, 0.388, 0.7364], ["F", "2a", 0.0302, 0.1966, 0.3135], ["F", "2a", 0.0401, 0.9644, 0.468]], "relaxed_in": "r²SCAN+rVV10", "before_relaxation": {"source": "a measured one from the Crystallography Open Database", "space_group": "P2_1", "cell": {"a": 8.085, "b": 6.71, "c": 10.341, "beta": 93.42}, "sites": [["C", "2a", 0.0741, 0, 0.3467], ["C", "2a", 0.2232, 0.8333, 0.0724], ["C", "2a", 0.2252, 0.873, 0.943], ["C", "2a", 0.2504, 0.9489, 0.3073], ["C", "2a", 0.2583, 0.9844, 0.1597], ["C", "2a", 0.2678, 0.0517, 0.8943], ["C", "2a", 0.2792, 0.7346, 0.3371], ["C", "2a", 0.2991, 0.1692, 0.1122], ["C", "2a", 0.3036, 0.2032, 0.9828], ["C", "2a", 0.3719, 0.0777, 0.3913], ["H", "2a", 0.1956, 0.7714, 0.885], ["H", "2a", 0.1985, 0.706, 0.1011], ["H", "2a", 0.2729, 0.072, 0.8057], ["H", "2a", 0.3241, 0.2726, 0.17], ["H", "2a", 0.3309, 0.3293, 0.9534], ["H", "2a", 0.3359, 0.2156, 0.3863], ["H", "2a", 0.3695, 0.0354, 0.4809], ["O", "2a", 0.3776, 0.7198, 0.6485], ["O", "2a", 0.4054, 0.405, 0.6778], ["N", "2a", 0.2978, 0.5734, 0.36], ["N", "2a", 0.456, 0.5642, 0.6497], ["F", "2a", 0.0352, 0.3822, 0.7116], ["F", "2a", 0.036, 0.1834, 0.3206], ["F", "2a", 0.0645, 0.977, 0.4742]]}}, "notes_on_the_results": {"notes": ["DFT reaches this structure both by itself and after a learned potential has taken the relaxation's first steps. No distortion of lower symmetry was looked for, except any that an order of spins or orbitals brings, so the crystal may be unstable against one.", "Its volume ends 9% smaller than in the measured structure from which it began. The calculation leaves out thermal and zero-point expansion.", "The strongest bonds, judged by their lengths, form separate C₁₀H₇O₂N₂F₃ groups, and the shortest contact between those is H–N at 2.16 Å. Between atoms other than H it is O–F at 2.87 Å.", "No moments survive from a start with parallel spins.", "The band gap is direct, at the zone-boundary point k = (0, 0, 0.5). The valence bands are as high at Γ, to within 0.01 eV. Here k is in the reciprocal axes of the conventional cell."]}, "run_times": {"relaxation_and_ground_state": ["The learned potential PET-MAD, first guess at the structure, which DFT may not use (48 atoms): 38 s on 4 vCPUs (AMD EPYC).", "r²SCAN+rVV10 single point, 2 runs (48 atoms, 18 k-points, spin-polarised): 15 to 16 s each on 16 vCPUs (AMD EPYC).", "r²SCAN+rVV10 relaxation, 3 runs (48 atoms): from 27 s (12 k-points, 13 steps) to 44 s (18 k-points, 17 steps) on 16 vCPUs (AMD EPYC), summing to 98 s.", "r²SCAN+rVV10 single point with band energies, 2 runs (48 atoms, 18 k-points): 19 s (bands at 26 k-points) and 28 s (bands at 70 k-points) on 16 vCPUs (AMD EPYC).", "Together these used 49 vCPU-minutes."]}}